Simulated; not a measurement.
{"formula": "Ag2SnSe3", "space_group": "Cmc2_1", "property": "Bader charges", "method": {"name": "r²SCAN+rVV10, with Bader's analysis of the density", "program": "our DFT code", "known_error": "In our tests on over 100 crystals, our DFT code's and VASP's mean charges of an element differed by 0.01 e in the median, and by about 0.3 e at most, in perchlorates, where our DFT code's match a calculation with all the electrons."}, "notes": ["A Bader charge is not an oxidation state: in a salt it's usually smaller, and in an alloy it also counts how the atoms share the space.", "Our own script averages the atoms' charges, and gives any maximum of the density on a bond between two like atoms of a non-metal or metalloid to those atoms.", "The values leave out spin–orbit coupling.", "The remaining notes are on the crystal's structure and ground state.", "r²SCAN+rVV10 puts Cu's and Ag's filled d levels too high, so such a compound's gap is typically 0.6 to 1.1 eV too narrow, and can close."], "caution": "The crystal's structure or ground state is in some doubt; see the notes after the results.", "values": {"mean_charges_e": {"Ag": 0.33, "Sn": 1.25, "Se": -0.64}, "mean_basin_volumes_Å3": {"Ag": 23.8, "Sn": 22.0, "Se": 31.6}}, "structure": {"cell": {"a": 12.675, "b": 7.4, "c": 7}, "sites": [["Ag", "8b", 0.1614, 0.1543, 0], ["Sn", "4a", 0, 0.3304, 0.4715], ["Se", "4a", 0, 0.3366, 0.8489], ["Se", "8b", 0.1675, 0.1776, 0.3722]], "relaxed_in": "r²SCAN+rVV10", "starting_structure": "a calculated one from the Open Quantum Materials Database"}, "ground_state": {"method": "r²SCAN+rVV10", "program": "our DFT code", "energy_above_hull_meV_per_atom": 33, "magnetic_order": "none"}, "notes_on_the_results": {"notes": ["The remaining notes are on the crystal's structure and ground state.", "Another structure of this formula, one built by analogy in space group Cc, lies 14 meV per atom below the crystal."]}, "run_times": {"this_property": ["Our DFT code, r²SCAN+rVV10 single point with Bader charges (12 atoms, 120 k-points): 50 s on 4 vCPUs (AMD EPYC)."]}}